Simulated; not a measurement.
{"formula": "C4H8CuO6", "space_group": "P-1", "property": "band gap and magnetic moments under pressure", "method": {"name": "r²SCAN+rVV10, from cells of slightly less and more volume with the shape and atoms relaxed, at 0 K", "program": "dft", "known_error": "In our tests of r²SCAN on nine mostly stiff crystals without moments, the gap's dE/d ln V was on average 1.0 eV from the measured one and its dE/dP 7 meV per GPa, though a soft crystal's error per GPa can be many times that, and those tests say nothing of a magnet's slopes."}, "notes": ["Its molecules, chains or layers are only weakly bound to one another, so the modulus, and any slope per GPa, is rough.", "The remaining notes are on the crystal's structure and ground state.", "r²SCAN binds monovalent Cu in oxides too weakly against divalent Cu and the metal, by about 0.1 eV for each Cu atom in our test against measurement. So it makes Cu₂O unstable against CuO and Cu, though the real one is stable.", "Without a U, the gap in r²SCAN+rVV10 of a compound with moments on an open d shell can be several times too narrow.", "r²SCAN+rVV10 can choose the wrong magnetic order, or give one to a crystal that really has none."], "caution": "Some of these results are doubtful; see the notes after them.", "structure": {"cell": {"a": 6.358, "b": 7.565, "c": 7.882, "alpha": 75.02, "beta": 74.31, "gamma": 82.56}, "sites": [["Cu", "2i", 0.0752, 0.3515, 0.4565], ["H", "2i", 0.1704, 0.2919, 1.0246], ["H", "2i", 0.2472, 0.7747, 0.7324], ["H", "2i", 0.2162, -0.0068, 0.3637], ["H", "2i", 0.2686, 0.9803, 0.6402], ["H", "2i", 0.3268, 0.4834, 0.9541], ["H", "2i", 0.4085, 0.1177, 0.3409], ["H", "2i", 0.4355, 0.807, -0.0017], ["H", "2i", 0.4672, 0.1149, 0.8461], ["C", "2i", 0.2013, 0.4241, 0.7506], ["C", "2i", 0.2972, 0.3638, 0.9134], ["C", "2i", 0.3156, 0.6689, 0.2687], ["C", "2i", 0.498, 0.7629, 0.1204], ["O", "2i", 0.0975, 0.5804, 0.727], ["O", "2i", 0.176, 0.7665, 0.3605], ["O", "2i", 0.2252, 0.3134, 0.6512], ["O", "2i", 0.2495, 0.1033, 0.3923], ["O", "2i", 0.3137, 0.8831, 0.7341], ["O", "2i", 0.3099, 0.4988, 0.289]], "relaxed_in": "r²SCAN+rVV10", "starting_structure": "a measured one from the Crystallography Open Database"}, "values": {"gap_slope_with_pressure_meV_per_GPa": -5.9, "gap_slope_with_log_volume_eV": 0.12, "least_direct_gap_slope_with_log_volume_eV": 0.13, "log_moment_slope_with_log_volume": 0.01, "hydrostatic_bulk_modulus_GPa": 21.1}, "ground_state": {"method": "r²SCAN+rVV10", "program": "dft", "energy_above_hull_meV_per_atom": 92, "band_gap_eV": 1.72, "magnetic_order": "antiferromagnetic"}, "notes_on_the_results": {"notes": ["With 2% less and more volume (steps of 0.02 in ln V), and the shape and atoms relaxed, in the same magnetic order, the pressure changes by +0.46 and −0.39 GPa, which is a bulk modulus of 21.1 GPa. Each 1% of volume changes a by 0.32%, b by 0.22% and c by 0.38%, and the angles too.", "The r²SCAN+rVV10 gap changes by −1 meV when squeezed and by +4 meV when stretched, so dE/d ln V is 0.12 eV and dE/dP is −5.9 meV per GPa. The two sides differ, so that slope is rough.", "The gap stays direct, so the least direct gap has nearly the same slope.", "The integral of the spin density's size, which is 0.06 μB per atom, changes by −0.02% when squeezed and by +0.02% when stretched, so d ln m/d ln V is 0.01.", "A slope of under 1 eV in the volume is within the method's error, so even its sign is unsure."]}, "run_times": {"this_property": ["r²SCAN+rVV10 relaxation in a fixed cell, 11 runs (76 atoms, 60 k-points, spin-polarised): from 55 s (1 step) to 3.6 min (8 steps) on 16 vCPUs (AMD EPYC), summing to 26 min.", "r²SCAN+rVV10 single point with band energies, 3 runs (76 atoms, 60 k-points, bands at 66 k-points, spin-polarised): 75 s to 1.7 min each on 16 vCPUs (AMD EPYC), summing to 4.3 min.", "Together these used 8.1 vCPU-hours."]}}